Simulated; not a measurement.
{"formula": "Cs2GeOSeS", "space_group": "C2/m", "property": "refractive index and optical absorption", "method": {"name": "r²SCAN+rVV10 by independent particles, moved to HSE06's gap, without excitons, local fields, phonons or spin–orbit coupling", "program": "dft", "known_error": "In our tests on 54 crystals with direct gaps over 1.2 eV, it missed the refractive index measured below the gap by 3% on average, while Abbe numbers were about a quarter too high, and absorption near the edge was often only half the measured."}, "notes": ["The onsets share the error of HSE06's gap. In our tests on 150 semiconductors to which it gave 1 to 4 eV, HSE06 missed the measured gap by 0.3 eV on average, and was up to about 1 eV too narrow in ionic ones.", "The remaining notes are on the crystal's structure and ground state.", "The gap in r²SCAN+rVV10 is typically 20 to 30% too narrow, by our tests."], "values": {"refractive_index_at_long_wavelengths": 1.89, "electronic_permittivity": 3.58, "refractive_index_at_589_nm": 1.95, "refractive_index_at_589_nm_by_polarisation": {"along b": 1.82, "at 63° from c": 1.93, "at 23° from a": 2.09}, "birefringence_at_long_wavelengths": 0.221, "birefringence_at_589_nm": 0.263, "abbe_number": 22, "onset_of_direct_absorption_at_1_per_μm_eV": 3.91, "onset_above_band_gap_eV": 0.3, "onset_of_direct_absorption_at_10_per_μm_eV": 4.37, "direct_absorption_at_589_nm_per_μm": 0, "efficiency_of_an_ideal_solar_cell_0.5_μm_thick_by_direct_absorption_percent": 0.1}, "structure": {"cell": {"a": 13.981, "b": 7.045, "c": 9.975, "beta": 129.52}, "sites": [["Cs", "4i", 0.0651, 0, 0.3231], ["Cs", "4i", 0.2677, 0, 0.166], ["Ge", "4i", 0.3963, 0, 0.8354], ["O", "4g", 0, 0.3182, 0], ["Se", "4i", 0.4034, 0, 0.6123], ["S", "4i", 0.2167, 0, 0.7702]], "relaxed_in": "r²SCAN+rVV10", "starting_structure": "a calculated one from the Open Quantum Materials Database"}, "ground_state": {"method": "r²SCAN+rVV10", "program": "dft", "energy_above_hull_meV_per_atom": 17, "magnetic_order": "none"}, "notes_on_the_results": {"notes": ["Every transition is moved up by 0.66 eV, which makes the least direct gap 3.70 eV, as in HSE06. The band gap in HSE06 is 3.62 eV, and without phonons nothing is absorbed between the two.", "The transition across r²SCAN+rVV10's least direct gap, at Γ, is forbidden or nearly so: its Kane energy 2|p|²/m is under 0.01 eV. The first transition at that point whose mean Kane energy is 1 eV or more lies 0.15 eV higher.", "Some polarisation reaches 1 per μm at 3.85 eV, and at 4.16 eV all of them do, a spread of 0.31 eV. The first polarisation lies at 20° from a and the last along b, 90° apart.", "Up to 11 eV, the mean ε₂, smoothed by 0.1 eV, has peaks of 3.8 at 5.3 eV, 5.7 at 7.4 eV and 4.2 at 8.2 eV."]}, "run_times": {"this_property": ["HSE06 single point with band energies (12 atoms, 36 k-points, bands at 3 k-points): 32 s on 16 vCPUs (Intel Xeon).", "r²SCAN+rVV10 single point with independent-particle optics (12 atoms, 45 k-points, 126 bands, k·p interpolation between the k-points): 2.0 min on 4 vCPUs (Intel Xeon).", "r²SCAN+rVV10 single point with independent-particle optics (12 atoms, 45 k-points, 1 k-point for the optics, 28 empty bands): 57 s on 4 vCPUs (Intel Xeon).", "Together these used 20 vCPU-minutes."]}}